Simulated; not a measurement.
{"formula": "Mg3Ni7B2", "space_group": "R-3m", "property": "electric field gradients and quadrupole couplings", "method": {"name": "r²SCAN", "program": "our DFT code", "known_error": "In our tests on 74 crystals, 83 quadrupole couplings of various elements lay typically 10% from the measured ones, and within 25% four times in five, though small ones can be far off."}, "notes": ["The gradients are for atoms at rest. Vzz is the tensor's principal value of largest size. A coupling is the size of eQVzz/h, for the isotope's tabulated quadrupole moment Q (Stone, IAEA, INDC(NDS)-0833, 2021). A site's number counts its element's sites in the structure's order."], "caution": "Some of these results are doubtful; see the notes after them.", "structure": {"cell": {"a": 4.881, "c": 20.262}, "sites": [["Mg", "3a", 0, 0, 0], ["Mg", "6c", 0, 0, 0.1438], ["Ni", "3b", 0, 0, 0.5], ["Ni", "18h", 0.1659, 0.8341, 0.4017], ["B", "6c", 0, 0, 0.3332]], "relaxed_in": "r²SCAN", "starting_structure": "a calculated one, made by putting other elements into a structure from the Materials Project or the Crystallography Open Database and relaxing it with the learned potential PET-OMat"}, "values": {"sites": {"Mg1": {"Vzz_1e21_V_per_m2": 0.18, "asymmetry": 0.0, "isotope": "25Mg", "quadrupole_coupling_size_MHz": 0.859, "highest_NQR_line_MHz": 0.258}, "Mg2": {"Vzz_1e21_V_per_m2": -0.22, "asymmetry": 0.0, "isotope": "25Mg", "quadrupole_coupling_size_MHz": 1.06, "highest_NQR_line_MHz": 0.317}, "Ni1": {"Vzz_1e21_V_per_m2": -5.5, "asymmetry": 0.0, "isotope": "61Ni", "quadrupole_coupling_size_MHz": 21.5, "highest_NQR_line_MHz": 10.8}, "Ni2": {"Vzz_1e21_V_per_m2": -4.94, "asymmetry": 0.35, "isotope": "61Ni", "quadrupole_coupling_size_MHz": 19.3, "highest_NQR_line_MHz": 9.87}, "B": {"Vzz_1e21_V_per_m2": -0.79, "asymmetry": 0.0, "Vzz_axis": "along c", "isotope": "11B", "quadrupole_coupling_size_MHz": 0.771, "highest_NQR_line_MHz": 0.385}}}, "ground_state": {"method": "r²SCAN", "program": "our DFT code", "energy_above_hull_meV_per_atom": 0, "magnetic_order": "none"}, "notes_on_the_results": {"notes": ["By Löwdin's projections, B's p orbital along the axis of Vzz holds 1.04 electrons, and the two across it 0.94 each on average. These counts move charge from anions to cations, so they compare only between sites with like neighbours, and to about 0.03 electron. In our tests an imbalance of under 0.2 electron followed the gradient poorly.", "The gradient at Ni1 and Ni2 is less sure than the known error says. In our repeats of gradients over 0.3 × 10²¹ V/m² that passed our other checks, our DFT code's and VASP's sizes differed by over a quarter at 17 of 48 sites of Ni and 12 of 44 of Ir, against 4% of all others.", "At Mg1, Mg2, Ni1 and Ni2, a coarser mesh of k-points may change the gradient by up to a quarter, or by 0.04 × 10²¹ V/m² where it is small."]}, "run_times": {"this_property": ["Our DFT code, r²SCAN single point with electric field gradients (12 atoms, 1,600 k-points): 12 s on 16 vCPUs (AMD EPYC).", "Our DFT code, r²SCAN single point with electric field gradients (12 atoms, 700 k-points): 22 s on 4 vCPUs (AMD EPYC).", "Our DFT code, r²SCAN single point (12 atoms, 700 k-points): 34 s on 4 vCPUs (AMD EPYC).", "Together these used 6.9 vCPU-minutes."]}}